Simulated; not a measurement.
{"formula": "Ni2Al2Si", "space_group": "P-3m1", "property": "plasma frequency and Fermi velocity", "method": {"name": "r²SCAN", "program": "The DFT code and BoltzTraP2 26.3.1", "known_error": "In our tests on 28 metals, its plasma frequencies missed the measured ones by 13% in the median and were mostly too high, most of all in the magnets Fe and FeSn, at 1.7 and 2.6 times the measured."}, "notes": ["BoltzTraP2 interpolated the bands from 394 irreducible k-points. The sums over the Fermi surface are at 300 K, without spin–orbit coupling. The plasma frequency is Drude's, unscreened. All electrons are taken to have one mean free path λ, which isn't calculated. Correlations that make electrons heavier are left out."], "structure": {"cell": {"a": 3.9, "c": 4.904}, "sites": [["Ni", "2d", "1/3", "2/3", 0.1465], ["Al", "2d", "1/3", "2/3", 0.6481], ["Si", "1a", 0, 0, 0]], "relaxed_in": "r²SCAN", "starting_structure": "a calculated one from the Alexandria database"}, "values": {"plasma_frequency_eV": 5.41, "rms_fermi_velocity_1e5_m_per_s": 7.81, "resistivity_times_mean_free_path_1e-16_ohm_m2": 13.7, "lowest_plasma_frequency_eV": 3.73, "highest_plasma_frequency_eV": 6.08, "resistivity_times_mean_free_path_along_best_axis_1e-16_ohm_m2": 10.9, "resistivity_times_mean_free_path_along_worst_axis_1e-16_ohm_m2": 28.2}, "ground_state": {"method": "r²SCAN", "program": "dft", "energy_above_hull_meV_per_atom": 15, "magnetic_order": "none"}, "notes_on_the_results": {"notes": ["The plasma frequency is 6.08 eV in the ab plane and 3.73 along c, with a root mean square of 5.41. On their own k-mesh, these sums have 0.24 states per eV and atom at the Fermi level.", "The resistivity times λ is 10.9 × 10⁻¹⁶ Ω m² in the ab plane and 28.2 along c, with a harmonic mean of 13.7.", "The remaining notes are on the crystal's structure and ground state.", "The crystal lies 15 meV per atom above another structure of this formula, one from our own calculations in space group P3m1."]}, "run_times": {"this_property": ["r²SCAN single point with band energies, 3 runs (5 atoms, 800 k-points): from 9 s (bands at 394 k-points) to 15 s (bands at 131 k-points) on 4 vCPUs (AMD EPYC), summing to 35 s.", "BoltzTraP2, band interpolation and Boltzmann transport, 2 runs (5 atoms, 4 bands): 7 s (394 irreducible k-points) and 9 s (131 irreducible k-points) on 4 vCPUs (AMD EPYC).", "Together these used 3.4 vCPU-minutes."]}}